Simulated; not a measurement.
{"formula": "Pm6IrO12", "space_group": "R-3", "property": "magnetic ground state among collinear orders", "method": {"name": "r²SCAN", "program": "our DFT code", "known_error": "On insulators without a U in our tests, it told rightly whether a magnet has a net moment or is an antiferromagnet in 124 of 135, missed measured ordered moments by 0.4 μB on average, and gave an order to 9 of 22 that really have none. Its competing phases and elements may have used any of our builds. Put on one zero, their energies agreed within 0.13 meV per atom in nine of ten, but about one magnetic run in fifty ended in another state."}, "notes": ["The moments are spins alone, and a site's is that within a sphere whose radius is about 0.4 of its atom's shortest bond. That holds only a third to three quarters of a 4d or 5d ion's spin.", "A label such as O2 counts that element's sites, in the structure's order.", "The values with spin–orbit coupling rest on a further run, with no atom moved and the spins started along c. All the others leave it out. That run, and the one without it on the same k-points, are VASP's in r²SCAN, since our DFT code can't add it with our PAW files that hold 4f electrons in the core. VASP's hold them there too.", "Pm is calculated as trivalent, with its 4f electrons held in the core, so their moment and levels are left out. Its PAW file is pslibrary's, regenerated with an added f projector that was set by agreement with VASP.", "With spin–orbit coupling a gap in r²SCAN is usually too narrow, so it needn't be nearer the real one than the gap without.", "The ground state's values with spin–orbit coupling are our DFT code's without it, plus the changes that VASP finds in r²SCAN, since our DFT code can't add it with our PAW files that hold 4f electrons in the core.", "The magnetic orders were compared without spin–orbit coupling, which is strong on Ir, and can change which is lowest."], "caution": "Some of these results are doubtful; see the notes after them.", "values": {"magnetic_order_without_4f_moments": "antiferromagnetic", "kind_of_order_is_decided_in_this_method": true, "net_moment_without_4f_moments_μB_per_formula_unit": 0.0, "site_moments_without_4f_moments_μB": {"Ir": [1.23, -1.23], "O2": [0.17, -0.17]}, "with_spin_orbit": {"sizes_of_spin_moments_without_4f_moments_μB": {"Ir": 1.16, "O": {"from": 0.0, "to": 0.16}}}, "without_it_on_the_same_k_points": {"sizes_of_spin_moments_without_4f_moments_μB": {"Ir": 1.24, "O": {"from": 0.0, "to": 0.17}}}, "list_of_orders": [{"order": "the ground state's order (spins opposed in 1/3 of the Ir–Ir pairs at 6.64 Å)", "energy_meV_per_magnetic_atom": -1.7}, {"order": "spins opposed in 2/3 of the Ir–Ir pairs at 6.64 Å", "energy_meV_per_magnetic_atom": -1.3}, {"order": "spins opposed in all of the Ir–Ir pairs at 6.64 Å", "energy_meV_per_magnetic_atom": -1.1}, {"order": "parallel spins", "energy_meV_per_magnetic_atom": 0}]}, "structure": {"cell": {"a": 10.06, "c": 9.643}, "sites": [["Pm", "18f", 0.0461, 0.2567, 0.6451], ["Ir", "3a", 0, 0, 0], ["O", "18f", 0.0366, 0.226, 0.4033], ["O", "18f", 0.0425, 0.1817, 0.892]], "relaxed_in": "r²SCAN", "starting_structure": "a calculated one from the Alexandria database"}, "ground_state": {"method": "r²SCAN", "program": "our DFT code", "energy_above_hull_meV_per_atom": 0}, "notes_on_the_results": {"notes": ["By their coarse meshes of k-points, the list's energies can be several meV off.", "Spins are opposed in 1/3 of the Ir–Ir pairs at 6.64 Å and in 2/3 at 8.66 Å. The spins form alternating (101) layers, 6.5 Å apart. With its spins parallel, the net moment is 3.00 μB per formula unit, which counts the spin outside the spheres too.", "This is the lowest state found from five collinear starts. The list's distances and energies, per Ir, are from rougher runs with fewer k-points, on the structure relaxed from parallel spins. With the full k-points, and relaxed only where that promised a gain, this state lies 1.7 meV per Ir below parallel spins. Relaxing this order promised next to no gain, so its structure is the one to which the parallel start relaxed. The list leaves out the state without moments, which lies at +899.", "The ground state's band edges weren't searched for again with spin–orbit coupling, so its gap with that may be too wide.", "Without a U, the gap in r²SCAN of a compound with moments on an open d shell can be several times too narrow."]}}